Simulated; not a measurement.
{"formula": "MnFeSi", "space_group": "P3m1", "property": "relaxed structure and formation energy", "method": {"name": "r²SCAN", "program": "dft", "known_error": "On magnetic metals in our tests, it missed measured formation enthalpies by 0.08 eV per atom and volumes by 2% on average. Its competing phases and elements may have used one too. Put on one zero, their energies agreed within 0.13 meV per atom in nine of ten, but about one magnetic run in fifty ended in another state."}, "notes": ["A learned potential took the relaxation's first steps, and DFT finished it. No distortion of lower symmetry was looked for, except any that an order of spins or orbitals brings, so the crystal may be unstable against one.", "The hull is built from a list of measured and predicted phases of these elements, in the same method. Most of those were relaxed by a learned potential and then loosely by DFT, which in a few left the potential's cell as it was.", "In our tests the cohesive energies of 22 transition metals missed by 0.4 eV per atom on average, and a compound carries its elements' errors in proportion.", "The states at the Fermi level are averaged over about 0.1 eV.", "A label such as Mn1 counts that element's sites, in the structure's order.", "The formation energy is relative to antiferromagnetic δ-Mn (lower in r²SCAN than its usual form), ferromagnetic bcc Fe and diamond Si.", "r²SCAN puts the magnetic metals Cr, Fe and Co too low in energy beside many of their compounds, so one that has been made can seem unstable, most of all where that element is among its competing phases. In our tests, the formation energies of CoSb, Co₂P, Zr₂Co, HfCo₂, FeGe, FeSi and Cr₃Si lay about 0.1 to 0.2 eV per atom above measured ones, but those of Pt's alloys with Cr or Fe (CrPt₃, FePt, FePt₃ and Fe₃Pt) lay about as far below.", "r²SCAN can give a metal moments that are too large, or that the real one lacks, and can choose the wrong order."], "caution": "Some of these results are doubtful; see the notes after them.", "values": {"formation_energy_eV_per_atom": -0.219, "energy_above_hull_meV_per_atom": 133, "cohesive_energy_eV_per_atom": 4.41, "band_gap_eV": 0.0, "states_at_fermi_level_per_eV_per_atom": 0.32, "unenhanced_sommerfeld_coefficient_mJ_per_K2_per_mol_of_atoms": 0.76, "density_g_per_cm3": 7.21, "volume_Å3_per_atom": 10.66, "magnetic_order": "ferrimagnetic", "kind_of_order_is_decided_in_this_method": false, "net_moment_μB_per_formula_unit": 1.0, "dimensions_of_bonding": 3, "is_polar": true, "nearest_neighbours_Å": {"Fe–Si": 2.37, "Mn–Si": 2.39, "Mn–Mn": 2.4}, "neighbours": {"Mn1": "3 Mn at 2.40 Å, 5 Fe (2 at 2.41 and 3 at 2.42 Å) and 6 Si at 2.76 Å", "Mn2": "5 Si (4 at 2.39 and 1 at 2.44 Å), 3 Mn at 2.40 Å and 6 Fe (3 at 2.77 and 3 at 2.80 Å)", "Fe1": "6 Si at 2.41 Å, 5 Mn (2 at 2.41 and 3 at 2.77 Å) and 3 Fe at 2.75 Å", "Fe2": "5 Si (3 at 2.37, 1 at 2.39 and 1 at 2.44 Å), 6 Mn (3 at 2.42 and 3 at 2.80 Å) and 3 Fe at 2.75 Å", "Si1": "6 Fe (3 at 2.37 and 3 at 2.41 Å), 5 Mn (1 at 2.39, 1 at 2.44 and 3 at 2.76 Å) and 3 Si at 2.80 Å", "Si2": "5 Fe (1 at 2.39, 3 at 2.41 and 1 at 2.44 Å), 6 Mn (3 at 2.39 and 3 at 2.76 Å) and 3 Si at 2.80 Å"}, "lowest_mixture_of_other_formulas": [{"formula": "Mn3Fe2Si3", "space_group": "P6_3/mcm", "share_of_atoms": 0.825, "formation_energy_eV_per_atom": -0.366, "structure_is_from": "OQMD"}, {"formula": "Fe8Si", "space_group": "C2/m", "share_of_atoms": 0.143, "formation_energy_eV_per_atom": -0.115, "structure_is_from": "our own calculations"}, {"formula": "Mn3Si", "space_group": "I4/mmm", "share_of_atoms": 0.032, "formation_energy_eV_per_atom": -0.283, "structure_is_from": "our own calculations"}], "energy_above_that_mixture_meV_per_atom": 108}, "structure": {"cell": {"a": 3.913, "c": 4.825}, "sites": [["Mn", "1a", 0, 0, 0], ["Mn", "1b", "1/3", "2/3", 0.166], ["Fe", "1a", 0, 0, 0.4995], ["Fe", "1c", "2/3", "1/3", 0.823], ["Si", "1b", "1/3", "2/3", 0.6713], ["Si", "1c", "2/3", "1/3", 0.3283]], "relaxed_in": "r²SCAN", "before_relaxation": {"source": "a calculated one from the Alexandria database", "space_group": "P3m1", "cell": {"a": 3.933, "c": 4.839}, "sites": [["Mn", "1a", 0, 0, 0], ["Mn", "1b", "1/3", "2/3", 0.1623], ["Fe", "1a", 0, 0, 0.4982], ["Fe", "1c", "2/3", "1/3", 0.8199], ["Si", "1b", "1/3", "2/3", 0.6704], ["Si", "1c", "2/3", "1/3", 0.3201]]}}, "notes_on_the_results": {"notes": ["The crystal lies 133 meV per atom above another structure of this formula, one built by analogy with a form of MnNiSi, in space group Pnma. That structure has a formation energy of −0.352 eV per atom and 12.2 Å³ per atom, and is listed with 12 atoms in its primitive cell. On its own mesh of k-points, that structure's gap is zero in r²SCAN.", "The relaxed crystal is itself among the listed phases, one from Alexandria.", "The magnetic order is undecided, since the lowest states are too close to rank with confidence."]}, "run_times": {"relaxation_and_ground_state": ["The learned potential PET-OMat, first guess at the structure, which DFT may not use (6 atoms): 6 s on 4 vCPUs (Intel Xeon).", "r²SCAN single point, 20 runs (spin-polarised): from 23 s (6 atoms, 144 k-points) to 16 min (12 atoms, 400 k-points, light settings) on 4 vCPUs, summing to 51 min.", "r²SCAN single point (12 atoms, 400 k-points, spin-polarised, light settings): 52 s on 16 vCPUs (AMD EPYC).", "r²SCAN relaxation, 4 runs (6 atoms, spin-polarised): from 13 s (800 k-points, 2 steps) to 51 s (486 k-points, 19 steps) on 4 vCPUs, summing to 2.3 min.", "r²SCAN relaxation (12 atoms, 144 k-points, spin-polarised, 6 steps): 4 s on one H100 GPU.", "r²SCAN relaxation (6 atoms, 1,152 k-points, spin-polarised, 9 steps): 64 s on 16 vCPUs (Intel Xeon).", "r²SCAN single point, 22 runs: from 6 s (6 atoms, 800 k-points, light settings) to 83 s (12 atoms, 432 k-points, spin-polarised, light settings) on 4 vCPUs, summing to 11 min.", "r²SCAN single point, 2 runs (12 atoms, spin-polarised, light settings): 12 s (432 k-points) and 19 s (400 k-points) on 16 vCPUs (AMD EPYC).", "r²SCAN single point (12 atoms, 960 k-points, spin-polarised): 4 s on one H100 GPU.", "r²SCAN single point with band energies, 2 runs (6 atoms, 1,920 k-points, spin-polarised): 29 s (bands at 33 k-points) and 33 s (bands at 394 k-points) on 4 vCPUs.", "r²SCAN single point with band energies (6 atoms, 1,920 k-points, bands at 22 k-points, spin-polarised): 3 s on one H100 GPU.", "Together these used 5.0 vCPU-hours and 12 s of an H100."]}}